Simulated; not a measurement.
{"material": "amorphous B₅₉Si₁₈N₁₂H₁₁ at 2.339 g/cm³", "family": "covalent amorphous films", "design": {"base": "B", "second": "N", "second_percent": 12, "third": "Si", "third_percent": 18, "fourth": "H", "fourth_percent": 11, "packing": 94}, "nominal_atomic_percent": {"B": 59.0, "H": 11.0, "N": 12.0, "Si": 18.0}, "method": "One cell of this glass, which learned potentials quenched from the melt and DFT then relaxed. One cell's values scatter about the glass's. Springs hindered gas molecules from forming while it was hot, and where there is Si they also hinder any O from bonding to C or H. The density is an input. So fast a quench leaves far more dangling bonds than a real film has, and the composition may really crystallise or unmix. VASP then calculated the cells in r²SCAN+rVV10 at one k-point, without spin. A cell counts as relaxed if no force is over 0.15 eV/Å. A learned potential proposes how the ions follow a strain or a field, and directions in which it slides are pinned. That can leave one cell's modulus a fifth too high. The moduli are Voigt's averages, an upper bound. Neighbours are counted within 0.4 Å of the sum of their covalent radii but not across four-membered rings, and their means are over the atoms other than hydrogen. The mean bond length averages each kind of bond's median, and leaves out bonds to hydrogen. The formation energy is from the elements' crystals and molecules, whose runs had their own cutoff and k-meshes, with no correction. The electrons' responses are plain r²SCAN's. The spectrum is of independent electrons on a finer mesh, with the empty bands raised by HSE06's shift. The index is at 633 nm, from ε∞ in a finite field, with that spectrum's dispersion. A defect's absorption can pull a cell's index below √ε∞.", "check_against_measurements": {"summary": "Against measurements on deposited films, at their measured densities, this method's mean error, and its root-mean-square error in a change, were: Young's modulus 15% high and 31% (9 cases, and 4 with no value); index 31% high and 76% (10 cases, and 7 with no value); dielectric constant κ 4% low and 23% (13 cases, and 1 with no value). Over amorphous materials of all sorts, they were 1% high and 2% for 50 bond lengths, and 1% high and 13% for 53 coordination numbers. The index did no better than predicting no change. No formation energy or thermal conductivity was compared.", "properties": {"Young's modulus": {"bar": "missed, with an error in a change of 31%, against a bar of 22% and 143% for predicting no change", "least_change_taken_as_resolved": "37%"}, "dielectric constant κ": {"bar": "missed, with an error in a change of 23%, against a bar of 15% and 40% for predicting no change", "least_change_taken_as_resolved": "27%"}, "mean bond length": {"bar": "missed, with an error in a change of 2.7% among films, against a bar of 2% and 22% for predicting no change", "least_change_taken_as_resolved": "4%"}, "mean coordination number": {"bar": "missed, with an error in a change of 13% (15% among films), against a bar of 10% and 69% for predicting no change", "least_change_taken_as_resolved": "17%"}}, "failed": {"refractive index": "an error in a change of 76%, against a bar of 3.5% and 18% for predicting no change"}}, "atoms_in_the_cell": {"B": 65, "H": 12, "N": 13, "Si": 20}, "density_g_per_cm3": 2.339, "youngs_modulus_gpa": 218.753, "mean_coordination": 4.837, "mean_bond_length_angstrom": 1.827, "formation_energy_ev_per_atom": -0.044, "pressure_gpa": -1.589, "bulk_modulus_gpa": 130.387, "shear_modulus_gpa": 89.625, "failures": [], "structure_from_the_learned_potential": {"cubic_cell_side_angstrom": 10.117, "positions_angstrom": {"B": [[8.601, 6.724, 6.017], [3.431, 9.352, 2.969], [6.35, 3.528, 3.862], [3.028, 2.561, 5.328], [9.058, 3.787, 2.839], [4.304, 5.231, 0.186], [8.247, 10.017, 1.999], [8.606, 6.989, 2.91], [4.083, 1.947, 2.519], [3.12, 0.225, 6.042], [7.802, 7.717, 7.272], [3.005, 0.871, 3.459], [6.401, 5.256, 1.23], [4.769, 0.292, 0.025], [5.176, 0.978, 1.57], [1.965, 9.825, 0.374], [6.688, 7.756, 5.356], [7.668, 1.498, 1.579], [1.988, 1.398, 0.646], [3.527, 9.203, 10.03], [8.939, 2.955, 8.979], [7.688, 2.642, 2.915], [2.885, 4.167, 5.02], [2.207, 5.532, 4.245], [7.708, 6.577, 4.466], [4.703, 0.469, 3.184], [6.671, 6.868, 8.366], [6.029, 7.726, 7.022], [2.815, 8.725, 1.454], [7.315, 2.354, 8.418], [1.43, 5.958, 7.398], [1.005, 6.966, 2.923], [8.29, 5.092, 5.385], [6.864, 4.009, 5.554], [7.332, 2.421, 4.839], [5.132, 6.829, 5.768], [6.962, 0.689, 8.7], [1.972, 0.173, 2.125], [5.826, 4.337, 6.902], [8.537, 5.317, 3.564], [8.52, 3.384, 5.747], [9.455, 0.953, 7.127], [5.913, 6.417, 4.323], [1.849, 5.595, 2.02], [8.683, 2.553, 7.24], [3.36, 5.963, 1.333], [8.154, 6.072, 7.809], [6.071, 3.519, 8.614], [6.574, 5.139, 8.205], [8.989, 2.594, 4.176], [2.054, 7.161, 1.361], [2.408, 1.93, 2.191], [3.127, 0.754, 9.675], [5.819, 4.525, 9.922], [3.334, 5.235, 2.971], [4.42, 3.501, 9.875], [6.918, 5.085, 4.222], [7.563, 1.187, 7.014], [4.676, 9.266, 1.569], [3.887, 2.007, 0.674], [5.332, 6.12, 7.39], [7.871, 1.879, 9.988], [9.549, 4.205, 4.526], [7.33, 4.36, 2.62], [0.085, 2.237, 7.935]], "H": [[0.568, 4.357, 4.743], [6.281, 1.512, 1.395], [3.449, 6.147, 3.845], [3.02, 1.069, 8.541], [3.671, 4.805, 5.776], [1.722, 2.791, 2.658], [3.322, 8.517, 3.814], [0.767, 5.076, 6.93], [0.967, 2.767, 7.325], [9.785, 1.684, 4.188], [0.832, 0.04, 2.555], [4.044, 7.318, 5.62]], "N": [[4.49, 10.036, 6.239], [6.645, 8.934, 4.508], [5.736, 8.141, 1.667], [6.86, 1.284, 5.687], [2.028, 9.866, 6.842], [1.315, 7.301, 6.927], [0.201, 9.167, 4.862], [5.667, 0.08, 8.98], [1.306, 6.649, 4.297], [9.896, 7.715, 2.733], [2.579, 1.177, 4.945], [3.599, 8.343, 8.689], [2.398, 5.65, 8.394]], "Si": [[0.329, 7.476, 5.505], [0.344, 4.352, 1.416], [5.714, 0.218, 4.949], [9.703, 9.326, 3.243], [8.292, 5.859, 1.219], [4.969, 9.194, 7.705], [6.774, 7.427, 0.232], [0.694, 0.341, 5.884], [0.875, 2.806, 9.818], [4.038, 3.378, 6.914], [1.873, 8.55, 7.966], [4.418, 3.574, 3.537], [8.679, 8.965, 0.259], [0.806, 8.236, 10.064], [9.03, 4.955, 9.23], [8.496, 9.521, 7.977], [2.709, 3.972, 8.818], [3.904, 6.464, 8.704], [7.121, 8.597, 2.865], [5.19, 6.457, 2.372]]}}, "structure_relaxed_by_dft": {"cubic_cell_side_angstrom": 10.117, "positions_angstrom": {"B": [[8.649, 6.814, 5.901], [3.39, 9.316, 2.938], [6.287, 3.536, 3.926], [2.983, 2.542, 5.342], [8.966, 3.825, 2.854], [4.585, 5.41, 0.387], [8.283, 10.067, 1.999], [8.584, 7.027, 2.798], [4.017, 1.924, 2.597], [3.124, 0.21, 6.021], [7.819, 7.787, 7.15], [2.952, 0.838, 3.461], [6.336, 5.301, 1.214], [4.741, 0.294, 0.028], [5.092, 0.975, 1.57], [1.894, 9.834, 0.32], [6.711, 7.813, 5.323], [7.696, 1.543, 1.594], [1.924, 1.434, 0.652], [3.45, 9.233, 9.969], [9.089, 2.896, 8.911], [7.622, 2.662, 2.936], [2.687, 4.126, 5.183], [2.199, 5.479, 4.259], [7.703, 6.641, 4.41], [4.638, 0.459, 3.207], [6.789, 6.891, 8.249], [6.048, 7.757, 6.99], [2.783, 8.733, 1.421], [7.476, 2.34, 8.393], [1.539, 5.92, 7.44], [1.035, 6.97, 2.915], [8.272, 5.155, 5.368], [6.873, 4.034, 5.58], [7.327, 2.438, 4.845], [5.144, 6.815, 5.772], [7.012, 0.681, 8.745], [1.936, 0.143, 2.087], [5.771, 4.327, 6.913], [8.453, 5.361, 3.519], [8.535, 3.422, 5.728], [9.465, 0.946, 6.96], [5.931, 6.51, 4.334], [1.935, 5.499, 2.144], [8.784, 2.554, 7.178], [3.46, 5.864, 1.521], [8.271, 6.134, 7.486], [6.531, 3.722, 8.744], [6.82, 5.191, 7.931], [8.964, 2.641, 4.161], [2.39, 7.113, 1.697], [2.349, 1.916, 2.198], [3.073, 0.775, 9.666], [5.702, 4.214, 0.014], [3.364, 5.095, 3.088], [4.13, 3.618, 0.073], [6.839, 5.125, 4.26], [7.608, 1.188, 6.979], [4.653, 9.278, 1.564], [3.731, 2.031, 0.792], [5.405, 6.141, 7.419], [7.854, 1.83, 9.976], [9.51, 4.267, 4.487], [7.225, 4.394, 2.666], [0.134, 2.04, 7.913]], "H": [[0.536, 4.436, 4.675], [6.204, 1.474, 1.423], [3.471, 6.008, 3.969], [3.008, 1.126, 8.534], [3.451, 4.774, 5.992], [1.648, 2.749, 2.706], [3.306, 8.483, 3.796], [0.888, 4.998, 7.024], [1.253, 2.305, 7.605], [9.773, 1.745, 4.131], [0.784, 0.108, 2.512], [3.999, 7.184, 5.674]], "N": [[4.492, 10.035, 6.219], [6.638, 8.994, 4.466], [5.739, 8.152, 1.644], [6.848, 1.301, 5.693], [2.04, 9.831, 6.799], [1.418, 7.223, 6.859], [0.284, 9.142, 4.766], [5.644, 0.128, 8.975], [1.321, 6.647, 4.262], [9.935, 7.683, 2.604], [2.485, 1.12, 4.939], [3.593, 8.343, 8.661], [2.475, 5.677, 8.513]], "Si": [[0.382, 7.466, 5.462], [0.293, 4.367, 1.513], [5.702, 0.252, 4.943], [9.741, 9.277, 3.164], [8.369, 5.758, 1.102], [4.977, 9.218, 7.694], [6.772, 7.377, 0.185], [0.791, 0.347, 5.757], [0.822, 2.889, 9.893], [3.946, 3.363, 6.874], [1.916, 8.504, 7.862], [4.331, 3.458, 3.741], [8.508, 9.052, 0.259], [0.506, 8.625, 9.665], [8.646, 4.872, 8.925], [8.633, 9.512, 7.958], [2.663, 3.965, 8.894], [4.02, 6.463, 8.774], [7.137, 8.663, 2.827], [5.184, 6.522, 2.431]]}}, "run_times": ["melt and quenches on learned NEPs in LAMMPS, and an anneal on PET-MAD-S 1.6, 6 runs (107 to 110 atoms): 5,555 to 8,600 s each on 4 vCPUs (AMD EPYC).", "r²SCAN+rVV10 relaxation in VASP, 6 runs (107 to 110 atoms): 336 to 1,274 s each on 16 vCPUs (AMD EPYC, Intel Xeon).", "r²SCAN response to a field in VASP, with no result, 2 runs: 46 to 53 s each on 16 vCPUs (AMD EPYC, Intel Xeon).", "r²SCAN+rVV10 elastic constants in VASP, 5 runs (107 to 110 atoms): 730 to 1,089 s each on 16 vCPUs (AMD EPYC, Intel Xeon).", "HSE06 levels in VASP, 4 runs (107 to 110 atoms): 49 to 170 s each on 16 vCPUs (AMD EPYC, Intel Xeon).", "r²SCAN optical spectrum in VASP, 4 runs (107 to 110 atoms): 225 to 351 s each on 16 vCPUs (AMD EPYC, Intel Xeon).", "r²SCAN+rVV10 elastic constants in VASP, with no result: 359 s on 16 vCPUs (AMD EPYC).", "r²SCAN response to a field in VASP, 2 runs (107 to 110 atoms): 476 to 1,235 s each on 16 vCPUs (AMD EPYC, Intel Xeon).", "r²SCAN+rVV10 force constants in VASP (110 atoms): 667 s on 16 vCPUs (AMD EPYC).", "r²SCAN+rVV10 force constants in VASP, with no result: 223 s on 16 vCPUs (Intel Xeon)."]}